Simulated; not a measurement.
{"material": "Cu(111) on ZrO₂(110) (polar orthorhombic hafnia structure)", "family": "metal films on oxides and halides", "design": {"metal": "Cu(111)", "substrate": "o-ZrO2(110)"}, "interface": "Cu(111) on ZrO₂(110) (polar orthorhombic hafnia structure)", "metal_structure": "fcc", "model": "A clean film on a clean face, at 0 K. It is strained to a common cell with at least six of its atoms to a layer, and never to a smaller one or a multiple of that, even where the two lattices match, so it usually meets the face at many different sites. The work of adhesion is the work to part them, or twice the metal's surface energy if that is less. The contact angle follows from it by the Young–Dupré equation.", "method": "r²SCAN+rVV10 with PAW at 450 eV, in the DFT code. The learned potential PET-MAD searched for the face's reconstruction and the film's placing, and DFT relaxed the lowest that it found, with the ceramic's lower half held and the film's outer layers rigid. There is no dipole correction. Each material's crystal and surface energy, and an insulator's band edges, were calculated once beforehand, and aren't among this design's timed runs.", "check_against_measurements": {"summary": "The work of adhesion was compared with published wetting, mostly read at second hand (Harding 1970, Ogino 1973, Li 1992, Gladkikh 2015, and others). Nearly all is of liquid drops, whose works were divided by 0.78, the median ratio of the liquids' measured tensions to the calculated surface energies. On 46 pairs, changes were 0.73 J/m² off, against 0.84 for predicting none, but changes of substrate alone were no better than predicting none, and Fe, Co and Ni on silica came out about 1 J/m² too low. So the least change is supported only for a change of metal. A single contact angle, fitted to all pairs, does better, at 0.60. Pairs that reacted in the laboratory were left out, though some are allowed here, such as Ti on MgO. The angle was not scored, and the height and the barrier are unchecked. Three pairs that were found later, on Y₂O₃ and BaTiO₃, were missed by 0.4 to 0.6 J/m², and leave those figures nearly as they are. Only 16 of the listed crystals were compared, so the rest are unchecked, as are films of Sb, Bi and compounds.", "properties": {"work of adhesion": {"bar": "missed, with an error in a change of 0.73 J/m² where at most 0.45 was allowed, and 73% of signs right where 80% were needed", "least_change_taken_as_resolved": "0.8 J/m²"}}, "failed": {"a work of adhesion's change between two substrates": "an error in a change of 0.68 J/m², against a bar of 0.45 and 0.60 for predicting no change"}}, "work_of_adhesion_J_per_m2": 1.31, "work_to_part_J_per_m2": 1.31, "work_to_part_before_sides_relax_J_per_m2": 1.66, "work_to_part_by_PET_MAD_J_per_m2": 1.0, "given_back_as_sides_relax_J_per_m2": {"film": 0.15, "ceramic": 0.2}, "contact_angle_degrees": 107, "metal_surface_energy_J_per_m2": 1.85, "ceramic_surface_energy_mean_of_both_faces_J_per_m2": 1.87, "first_layer_above_highest_ceramic_atom_angstrom": 2.09, "first_layer_to_nearest_ceramic_atom": {"Cu–O": {"least_angstrom": 1.97, "mean_angstrom": 2.66, "film_atoms": 14, "film_atoms_near_the_least": 6, "near_means_within_angstrom": 0.35}, "Cu–Zr": {"least_angstrom": 2.7, "mean_angstrom": 3.12, "film_atoms": 14, "film_atoms_near_the_least": 6, "near_means_within_angstrom": 0.35}}, "in_the_top_angstrom_of_a_cell_of_the_bare_face": "4 O and 2 Zr", "area_angstrom2": 74.3, "film_principal_strains": [0.0336, -0.0647], "angle_as_laid_between_film_shortest_in_plane_bond_and_face_shortest_repeat_degrees": 0.0, "k_mesh": [5, 2, 1], "electron_barrier_with_HSE06_edges_eV": 2.25, "ceramic_HSE06_gap_on_its_mesh_eV": 5.52, "barrier_range_over_the_middle_atoms_eV": 0.32, "barrier_definition": "The bulk's HSE06 conduction edge, lined up on the electrostatic potential at the slab's middle atoms, less the slab's r²SCAN+rVV10 Fermi level. The range is the span of those atoms' line-ups. That span is between single sites of a thin, relaxed slab, and isn't the mean's error. In 173 test designs the innermost atoms alone moved the mean by at most about 0.25 eV.", "bulk_HSE06_and_r2SCAN_edges_seconds_on_16_CPUs": 137, "crystals": ["ZrO₂ is indexed in Pca21, with a = 5.271 Å, b = 5.061 Å, c = 5.084 Å, as DFT relaxed it. It started from the Materials Project's entry mp-556605, which PET-MAD relaxed first."], "structure_relaxed_by_PET_MAD": {"cell_angstrom": [[0.0, 5.084, 0.0], [-14.615, 0.0, 0.0], [0.0, 0.0, 28.828]], "elements": ["O", "O", "O", "O", "O", "O", "Zr", "Zr", "Zr", "Zr", "O", "O", "O", "O", "Zr", "Zr", "Zr", "Zr", "O", "O", "O", "O", "O", "O", "O", "O", "O", "O", "O", "O", "Zr", "Zr", "Zr", "Zr", "O", "O", "O", "O", "Zr", "Zr", "Zr", "Zr", "O", "O", "O", "O", "O", "O", "O", "O", "O", "O", "O", "O", "Zr", "Zr", "Zr", "Zr", "O", "O", "O", "O", "Zr", "Zr", "Zr", "Zr", "O", "O", "O", "O", "O", "O", "Cu", "Cu", "Cu", "Cu", "Cu", "Cu", "Cu", "Cu", "Cu", "Cu", "Cu", "Cu", "Cu", "Cu", "Cu", "Cu", "Cu", "Cu", "Cu", "Cu", "Cu", "Cu", "Cu", "Cu", "Cu", "Cu", "Cu", "Cu", "Cu", "Cu", "Cu", "Cu", "Cu", "Cu", "Cu", "Cu", "Cu", "Cu", "Cu", "Cu", "Cu", "Cu", "Cu", "Cu", "Cu", "Cu", "Cu", "Cu", "Cu", "Cu", "Cu", "Cu", "Cu", "Cu", "Cu", "Cu"], "positions_angstrom": [[-2.486, 1.207, 5.5], [-9.794, 1.207, 5.5], [-6.895, 3.432, 5.522], [-14.202, 3.432, 5.522], [-2.376, 3.839, 5.686], [-9.684, 3.839, 5.686], [-4.077, 0.016, 5.941], [-11.385, 0.016, 5.941], [-0.707, 5.009, 5.969], [-8.015, 5.009, 5.969], [-5.995, 0.846, 6.035], [-13.302, 0.846, 6.035], [-4.48, 3.279, 6.818], [-11.787, 3.279, 6.818], [-2.503, 2.534, 7.251], [-9.81, 2.534, 7.251], [-6.332, 2.565, 7.267], [-13.64, 2.565, 7.267], [-0.806, 1.271, 7.598], [-8.114, 1.271, 7.598], [-3.681, 0.742, 7.717], [-10.989, 0.742, 7.717], [-0.748, 3.832, 7.718], [-8.056, 3.832, 7.718], [-5.965, 1.264, 9.092], [-13.272, 1.264, 9.092], [-3.103, 3.255, 9.13], [-10.411, 3.255, 9.13], [-5.863, 3.813, 9.201], [-13.171, 3.813, 9.201], [-0.378, 0.022, 9.422], [-7.686, 0.022, 9.422], [-4.197, 5.067, 9.591], [-11.505, 5.067, 9.591], [-2.206, 0.711, 10.001], [-9.514, 0.711, 10.001], [-0.697, 3.262, 10.49], [-7.99, 3.259, 10.48], [-6.025, 2.539, 10.895], [-13.335, 2.534, 10.881], [-2.517, 2.54, 11.05], [-9.82, 2.558, 11.026], [-4.361, 1.258, 11.277], [-11.666, 1.263, 11.265], [-7.106, 0.729, 11.342], [-14.43, 0.717, 11.344], [-4.233, 3.8, 11.384], [-11.558, 3.8, 11.357], [-2.206, 1.256, 12.798], [-9.488, 1.292, 12.74], [-6.538, 3.306, 12.791], [-13.871, 3.243, 12.764], [-2.083, 3.786, 12.904], [-9.382, 3.823, 12.829], [-3.897, -0.013, 13.13], [-11.181, 0.003, 13.074], [-0.384, 5.026, 13.166], [-7.707, 5.087, 13.178], [-5.705, 0.735, 13.711], [-13.008, 0.668, 13.663], [-4.196, 3.311, 14.337], [-11.511, 3.281, 14.208], [-2.2, 2.468, 14.594], [-9.557, 2.515, 14.519], [-6.122, 2.534, 14.64], [-13.364, 2.463, 14.593], [-0.518, 1.215, 14.789], [-7.866, 1.321, 14.775], [-3.278, 0.747, 15.044], [-10.549, 0.727, 14.94], [-0.406, 3.692, 14.98], [-7.825, 3.797, 14.953], [-8.252, 4.008, 16.935], [-8.251, 6.57, 17.035], [-10.458, 5.619, 16.898], [-12.539, 4.519, 17.185], [-10.418, 8.156, 17.228], [-12.544, 7.09, 17.244], [-14.656, 6.033, 16.939], [-16.752, 4.895, 17.169], [-14.666, 8.571, 17.0], [-16.761, 7.47, 17.363], [-18.76, 6.281, 16.81], [-6.2, 5.175, 17.183], [-18.79, 8.797, 16.947], [-6.179, 7.691, 17.345], [-6.85, 3.929, 19.25], [-6.856, 6.43, 19.264], [-8.934, 5.316, 19.034], [-11.028, 4.316, 19.212], [-8.899, 7.88, 19.131], [-10.998, 6.796, 19.201], [-13.127, 5.765, 19.215], [-15.191, 4.676, 19.124], [-13.125, 8.324, 19.233], [-15.171, 7.202, 19.171], [-17.279, 6.102, 19.263], [-19.344, 4.99, 19.112], [-17.293, 8.704, 19.279], [-19.309, 7.502, 19.185], [-5.399, 3.713, 21.272], [-5.399, 6.255, 21.272], [-7.487, 5.166, 21.272], [-9.575, 4.076, 21.272], [-7.487, 7.708, 21.272], [-9.575, 6.618, 21.272], [-11.663, 5.529, 21.272], [-13.751, 4.439, 21.272], [-11.663, 8.071, 21.272], [-13.751, 6.982, 21.272], [-15.839, 5.892, 21.272], [-17.927, 4.802, 21.272], [-15.839, 8.434, 21.272], [-17.927, 7.345, 21.272], [-8.183, 3.955, 23.328], [-8.183, 6.497, 23.328], [-10.271, 5.408, 23.328], [-12.359, 4.318, 23.328], [-10.271, 7.95, 23.328], [-12.359, 6.86, 23.328], [-14.447, 5.771, 23.328], [-16.535, 4.681, 23.328], [-14.447, 8.313, 23.328], [-16.535, 7.224, 23.328], [-18.623, 6.134, 23.328], [-6.095, 5.045, 23.328], [-18.623, 8.676, 23.328], [-6.095, 7.587, 23.328]]}, "structure_relaxed_by_DFT": {"cell_angstrom": [[0.0, 5.084, 0.0], [-14.615, 0.0, 0.0], [0.0, 0.0, 28.828]], "elements": ["O", "O", "O", "O", "O", "O", "Zr", "Zr", "Zr", "Zr", "O", "O", "O", "O", "Zr", "Zr", "Zr", "Zr", "O", "O", "O", "O", "O", "O", "O", "O", "O", "O", "O", "O", "Zr", "Zr", "Zr", "Zr", "O", "O", "O", "O", "Zr", "Zr", "Zr", "Zr", "O", "O", "O", "O", "O", "O", "O", "O", "O", "O", "O", "O", "Zr", "Zr", "Zr", "Zr", "O", "O", "O", "O", "Zr", "Zr", "Zr", "Zr", "O", "O", "O", "O", "O", "O", "Cu", "Cu", "Cu", "Cu", "Cu", "Cu", "Cu", "Cu", "Cu", "Cu", "Cu", "Cu", "Cu", "Cu", "Cu", "Cu", "Cu", "Cu", "Cu", "Cu", "Cu", "Cu", "Cu", "Cu", "Cu", "Cu", "Cu", "Cu", "Cu", "Cu", "Cu", "Cu", "Cu", "Cu", "Cu", "Cu", "Cu", "Cu", "Cu", "Cu", "Cu", "Cu", "Cu", "Cu", "Cu", "Cu", "Cu", "Cu", "Cu", "Cu", "Cu", "Cu", "Cu", "Cu", "Cu", "Cu"], "positions_angstrom": [[-2.486, 1.207, 5.5], [-9.794, 1.207, 5.5], [-6.895, 3.432, 5.522], [-14.202, 3.432, 5.522], [-2.376, 3.839, 5.686], [-9.684, 3.839, 5.686], [-4.077, 0.016, 5.941], [-11.385, 0.016, 5.941], [-0.707, 5.009, 5.969], [-8.015, 5.009, 5.969], [-5.995, 0.846, 6.035], [-13.302, 0.846, 6.035], [-4.48, 3.279, 6.818], [-11.787, 3.279, 6.818], [-2.503, 2.534, 7.251], [-9.81, 2.534, 7.251], [-6.332, 2.565, 7.267], [-13.64, 2.565, 7.267], [-0.806, 1.271, 7.598], [-8.114, 1.271, 7.598], [-3.681, 0.742, 7.717], [-10.989, 0.742, 7.717], [-0.748, 3.832, 7.718], [-8.056, 3.832, 7.718], [-5.965, 1.264, 9.092], [-13.272, 1.264, 9.092], [-3.103, 3.255, 9.13], [-10.411, 3.255, 9.13], [-5.863, 3.813, 9.201], [-13.171, 3.813, 9.201], [-0.378, 0.022, 9.422], [-7.686, 0.022, 9.422], [-4.197, 5.067, 9.591], [-11.505, 5.067, 9.591], [-2.206, 0.711, 10.001], [-9.514, 0.711, 10.001], [-0.696, 3.255, 10.471], [-7.993, 3.253, 10.462], [-6.029, 2.54, 10.899], [-13.337, 2.534, 10.886], [-2.517, 2.545, 11.056], [-9.821, 2.559, 11.035], [-4.361, 1.264, 11.267], [-11.666, 1.266, 11.261], [-7.106, 0.725, 11.332], [-14.422, 0.711, 11.335], [-4.231, 3.805, 11.371], [-11.554, 3.803, 11.354], [-2.192, 1.26, 12.775], [-9.481, 1.292, 12.733], [-6.544, 3.306, 12.775], [-13.868, 3.244, 12.755], [-2.068, 3.792, 12.881], [-9.373, 3.821, 12.82], [-3.894, -0.006, 13.126], [-11.174, 0.001, 13.086], [-0.381, 5.033, 13.174], [-7.705, 5.093, 13.185], [-5.711, 0.733, 13.698], [-13.006, 0.663, 13.669], [-4.192, 3.304, 14.266], [-11.503, 3.272, 14.196], [-2.205, 2.48, 14.568], [-9.543, 2.519, 14.515], [-6.102, 2.537, 14.625], [-13.364, 2.463, 14.586], [-0.525, 1.226, 14.78], [-7.858, 1.326, 14.774], [-3.295, 0.767, 15.004], [-10.531, 0.717, 14.931], [-0.404, 3.704, 14.975], [-7.807, 3.804, 14.948], [-8.218, 4.019, 16.931], [-8.224, 6.581, 17.03], [-10.424, 5.628, 16.888], [-12.504, 4.539, 17.169], [-10.385, 8.168, 17.221], [-12.508, 7.108, 17.235], [-14.61, 6.042, 16.967], [-16.698, 4.891, 17.164], [-14.622, 8.586, 16.99], [-16.706, 7.46, 17.345], [-18.713, 6.274, 16.804], [-6.161, 5.187, 17.194], [-18.738, 8.797, 17.088], [-6.149, 7.698, 17.327], [-6.858, 3.924, 19.225], [-6.868, 6.433, 19.242], [-8.938, 5.317, 19.027], [-11.033, 4.309, 19.199], [-8.903, 7.878, 19.132], [-11.002, 6.792, 19.188], [-13.131, 5.764, 19.194], [-15.194, 4.665, 19.129], [-13.13, 8.325, 19.214], [-15.174, 7.199, 19.178], [-17.283, 6.1, 19.234], [-19.357, 5.0, 19.166], [-17.304, 8.696, 19.254], [-19.321, 7.495, 19.2], [-5.41, 3.708, 21.253], [-5.41, 6.25, 21.253], [-7.498, 5.16, 21.253], [-9.586, 4.071, 21.253], [-7.498, 7.703, 21.253], [-9.586, 6.613, 21.253], [-11.673, 5.524, 21.253], [-13.761, 4.434, 21.253], [-11.673, 8.066, 21.253], [-13.761, 6.976, 21.253], [-15.849, 5.887, 21.253], [-17.937, 4.797, 21.253], [-15.849, 8.429, 21.253], [-17.937, 7.339, 21.253], [-8.194, 3.95, 23.309], [-8.194, 6.492, 23.309], [-10.282, 5.403, 23.309], [-12.369, 4.313, 23.309], [-10.282, 7.945, 23.309], [-12.369, 6.855, 23.309], [-14.457, 5.766, 23.309], [-16.545, 4.676, 23.309], [-14.457, 8.308, 23.309], [-16.545, 7.218, 23.309], [-18.633, 6.129, 23.309], [-6.106, 5.039, 23.309], [-18.633, 8.671, 23.309], [-6.106, 7.582, 23.309]]}, "run_times": ["search of a film's placings with PET-MAD (128 atoms): 99 s on 16 vCPUs (AMD EPYC).", "r²SCAN+rVV10 relaxation of a slab, 5 runs (56 to 128 atoms): 63 to 353 s each on 16 vCPUs (AMD EPYC, Intel Xeon).", "r²SCAN+rVV10 levels of a slab (128 atoms): 106 s on 16 vCPUs (AMD EPYC)."]}